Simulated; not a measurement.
{"series": "Responses to fields and strains: Fluorite oxides with 2 Al on cation sites and 1 anion vacancy, in a cell of 32 formula units, as a (001) film at +1% strain", "what_changes": "the host", "about": "These values are gathered from the members' own records, and the series may have further members that aren't given here. A pair of members is compared in the methods that have both. The methods disagree on it if two put it in opposite orders, each by more than any stated margin, and it's otherwise too close to tell if one is within that margin. Signs are counted likewise. A percentage is null where the mean size is within the margin. Agreement between methods doesn't show that they're right.", "quantities": [{"quantity": "the polar phase's static permittivity normal to the film", "methods_and_checks": ["DFT, for one domain at 0 K, from structures that the learned potential PET-MAD proposed. Each functional has its own relaxations. Against measurements, the static permittivity of stress-free cells in r²SCAN+rVV10 had errors of −31 to +145% (8 values) in HfO2 and its alloys and −11 to +27% (6 values) in ZrO2 and its alloys."], "members": [{"member": "Hf0.5Zr0.5O2", "r²SCAN+rVV10": 29.6, "r²SCAN": 30.3, "PBEsol": 30.3, "LDA": 30.8}, {"member": "HfO2", "r²SCAN+rVV10": 25.4, "r²SCAN": 26.0, "PBEsol": 26.5, "LDA": 26.8}, {"member": "ZrO2", "note": "In r²SCAN the polar cell lies 25% of the way from the pure phase to the tetragonal phase, so its piezoelectric constants can be far from an undistorted one's.", "r²SCAN+rVV10": 36.4, "r²SCAN": 36.1, "PBEsol": 37.3, "LDA": 39.4}], "agreement": {"margin": 0.4, "all methods": {"on_each_member's_sign": {"agree": 3, "disagree": 0}, "on_each_pair's_order": {"agree": 3, "disagree": 0}}, "r²SCAN against r²SCAN+rVV10": {"on_each_member's_sign": {"agree": 3, "disagree": 0}, "on_each_pair's_order": {"agree": 3, "disagree": 0}, "mean_difference": 0.333, "mean_absolute_difference_as_percent_of_the_mean_size": 1.8, "mean_absolute_difference_in_changes_between_members_as_percent_of_their_mean_size": 9.1}, "PBEsol against r²SCAN+rVV10": {"on_each_member's_sign": {"agree": 3, "disagree": 0}, "on_each_pair's_order": {"agree": 3, "disagree": 0}, "mean_difference": 0.9, "mean_absolute_difference_as_percent_of_the_mean_size": 3.0, "mean_absolute_difference_in_changes_between_members_as_percent_of_their_mean_size": 3.6}, "LDA against r²SCAN+rVV10": {"on_each_member's_sign": {"agree": 3, "disagree": 0}, "on_each_pair's_order": {"agree": 3, "disagree": 0}, "mean_difference": 1.87, "mean_absolute_difference_as_percent_of_the_mean_size": 6.1, "mean_absolute_difference_in_changes_between_members_as_percent_of_their_mean_size": 16.4}}}, {"quantity": "the polar phase's e33, in C/m²", "methods_and_checks": ["DFT, for one domain at 0 K, from structures that the learned potential PET-MAD proposed. Each functional has its own relaxations. Signs are for an axis along the polarisation, as counted from the fluorite structure. This quantity wasn't checked against measurements in HfO2 or ZrO2."], "members": [{"member": "Hf0.5Zr0.5O2", "r²SCAN+rVV10": -1.48, "r²SCAN": -1.43, "PBEsol": -1.48, "LDA": -1.8}, {"member": "HfO2", "r²SCAN+rVV10": -1.49, "r²SCAN": -1.46, "PBEsol": -1.5, "LDA": -1.8}, {"member": "ZrO2", "note": "In r²SCAN the polar cell lies 25% of the way from the pure phase to the tetragonal phase, so its piezoelectric constants can be far from an undistorted one's.", "r²SCAN+rVV10": -1.41, "r²SCAN": -1.25, "PBEsol": -1.41, "LDA": -1.93}], "agreement": {"margin": 0.015, "all methods": {"on_each_member's_sign": {"agree": 3, "disagree": 0}, "on_each_pair's_order": {"agree": 0, "disagree": 2, "too_close_to_tell": 1}}, "r²SCAN against r²SCAN+rVV10": {"on_each_member's_sign": {"agree": 3, "disagree": 0}, "on_each_pair's_order": {"agree": 2, "disagree": 0, "too_close_to_tell": 1}, "mean_difference": 0.08, "mean_absolute_difference_as_percent_of_the_mean_size": 5.5, "mean_absolute_difference_in_changes_between_members_as_percent_of_their_mean_size": 162.5}, "PBEsol against r²SCAN+rVV10": {"on_each_member's_sign": {"agree": 3, "disagree": 0}, "on_each_pair's_order": {"agree": 2, "disagree": 0, "too_close_to_tell": 1}, "mean_difference": -0.00333, "mean_absolute_difference_as_percent_of_the_mean_size": 0.2, "mean_absolute_difference_in_changes_between_members_as_percent_of_their_mean_size": 12.5}, "LDA against r²SCAN+rVV10": {"on_each_member's_sign": {"agree": 3, "disagree": 0}, "on_each_pair's_order": {"agree": 0, "disagree": 2, "too_close_to_tell": 1}, "mean_difference": -0.383, "mean_absolute_difference_as_percent_of_the_mean_size": 26.3, "mean_absolute_difference_in_changes_between_members_as_percent_of_their_mean_size": 262.5}}}, {"quantity": "the polar phase's d33 with its plane clamped, in pm/V", "methods_and_checks": ["DFT, for one domain at 0 K, from structures that the learned potential PET-MAD proposed. Each functional has its own relaxations. Signs are for an axis along the polarisation, as counted from the fluorite structure. This quantity wasn't checked against measurements in HfO2 or ZrO2."], "members": [{"member": "Hf0.5Zr0.5O2", "r²SCAN+rVV10": -3.92, "r²SCAN": -3.79, "PBEsol": -4.17, "LDA": -5.38}, {"member": "HfO2", "r²SCAN+rVV10": -3.87, "r²SCAN": -3.79, "PBEsol": -4.15, "LDA": -5.28}, {"member": "ZrO2", "note": "In r²SCAN the polar cell lies 25% of the way from the pure phase to the tetragonal phase, so its piezoelectric constants can be far from an undistorted one's.", "r²SCAN+rVV10": -3.84, "r²SCAN": -3.38, "PBEsol": -4.07, "LDA": -6.48}], "agreement": {"margin": 0.05, "all methods": {"on_each_member's_sign": {"agree": 3, "disagree": 0}, "on_each_pair's_order": {"agree": 0, "disagree": 2, "too_close_to_tell": 1}}, "r²SCAN against r²SCAN+rVV10": {"on_each_member's_sign": {"agree": 3, "disagree": 0}, "on_each_pair's_order": {"agree": 1, "disagree": 0, "too_close_to_tell": 2}, "mean_difference": 0.223, "mean_absolute_difference_as_percent_of_the_mean_size": 5.8, "mean_absolute_difference_in_changes_between_members_as_percent_of_their_mean_size": 475.0}, "PBEsol against r²SCAN+rVV10": {"on_each_member's_sign": {"agree": 3, "disagree": 0}, "on_each_pair's_order": {"agree": 1, "disagree": 0, "too_close_to_tell": 2}, "mean_difference": -0.253, "mean_absolute_difference_as_percent_of_the_mean_size": 6.5, "mean_absolute_difference_in_changes_between_members_as_percent_of_their_mean_size": 62.5}, "LDA against r²SCAN+rVV10": {"on_each_member's_sign": {"agree": 3, "disagree": 0}, "on_each_pair's_order": {"agree": 0, "disagree": 1, "too_close_to_tell": 2}, "mean_difference": -1.84, "mean_absolute_difference_as_percent_of_the_mean_size": 47.4, "mean_absolute_difference_in_changes_between_members_as_percent_of_their_mean_size": 1537.5}}}, {"quantity": "the tetragonal phase's static permittivity normal to the film, with its fourfold axis in the film's plane", "methods_and_checks": ["DFT, for one domain at 0 K, from structures that the learned potential PET-MAD proposed. Each functional has its own relaxations. Against measurements, the static permittivity of stress-free cells in r²SCAN+rVV10 had errors of −31 to +145% (8 values) in HfO2 and its alloys and −11 to +27% (6 values) in ZrO2 and its alloys."], "members": [{"member": "Hf0.5Zr0.5O2", "note": "In every method the tetragonal cell has distorted with the cell's own period, and only 30 to 42% of the Hf and Zr that could have eight bonds keep them. That can halve its permittivity.", "r²SCAN+rVV10": 32.4, "PBEsol": 32.0, "LDA": 30.4}, {"member": "HfO2", "note": "In every method the tetragonal cell has distorted with the cell's own period, and only 46 to 50% of the Hf and Zr that could have eight bonds keep them. That can halve its permittivity.", "r²SCAN+rVV10": 33.8, "r²SCAN": 35.1, "PBEsol": 36.6, "LDA": 33.7}, {"member": "ZrO2", "note": "In every method the tetragonal cell has distorted with the cell's own period, and only 0 to 57% of the Hf and Zr that could have eight bonds keep them. That can halve its permittivity.", "r²SCAN+rVV10": 36.9, "r²SCAN": 20.0, "LDA": 38.8}], "agreement": {"margin": 0.3, "all methods": {"on_each_member's_sign": {"agree": 3, "disagree": 0}, "on_each_pair's_order": {"agree": 2, "disagree": 1}}, "LDA against r²SCAN+rVV10": {"on_each_member's_sign": {"agree": 3, "disagree": 0}, "on_each_pair's_order": {"agree": 3, "disagree": 0}, "mean_difference": -0.0667, "mean_absolute_difference_as_percent_of_the_mean_size": 3.9, "mean_absolute_difference_in_changes_between_members_as_percent_of_their_mean_size": 86.7}, "PBEsol against r²SCAN+rVV10": {"on_each_member's_sign": {"agree": 2, "disagree": 0}, "on_each_pair's_order": {"agree": 1, "disagree": 0}, "mean_difference": 1.2, "mean_absolute_difference_as_percent_of_the_mean_size": 4.8, "mean_absolute_difference_in_changes_between_members_as_percent_of_their_mean_size": 228.6}, "r²SCAN against r²SCAN+rVV10": {"on_each_member's_sign": {"agree": 2, "disagree": 0}, "on_each_pair's_order": {"agree": 0, "disagree": 1}, "mean_difference": -7.8, "mean_absolute_difference_as_percent_of_the_mean_size": 25.7, "mean_absolute_difference_in_changes_between_members_as_percent_of_their_mean_size": 587.1}}}, {"quantity": "the monoclinic phase's static permittivity normal to the film, with its long axis (when stress-free) in the film's plane and its twofold axis in the film's plane", "methods_and_checks": ["DFT, for one domain at 0 K, from structures that the learned potential PET-MAD proposed. Each functional has its own relaxations. Against measurements, the static permittivity of stress-free cells in r²SCAN+rVV10 had errors of −31 to +145% (8 values) in HfO2 and its alloys and −11 to +27% (6 values) in ZrO2 and its alloys."], "members": [{"member": "Hf0.5Zr0.5O2", "r²SCAN+rVV10": 20.6, "r²SCAN": 20.9, "PBEsol": 21.5, "LDA": 20.5}, {"member": "HfO2", "r²SCAN+rVV10": 19.4, "r²SCAN": 19.8, "PBEsol": 20.4, "LDA": 19.6}, {"member": "ZrO2", "r²SCAN+rVV10": 21.6, "r²SCAN": 22.0, "PBEsol": 22.6, "LDA": 21.4}], "agreement": {"margin": 0.2, "all methods": {"on_each_member's_sign": {"agree": 3, "disagree": 0}, "on_each_pair's_order": {"agree": 3, "disagree": 0}}, "r²SCAN against r²SCAN+rVV10": {"on_each_member's_sign": {"agree": 3, "disagree": 0}, "on_each_pair's_order": {"agree": 3, "disagree": 0}, "mean_difference": 0.367, "mean_absolute_difference_as_percent_of_the_mean_size": 1.8, "mean_absolute_difference_in_changes_between_members_as_percent_of_their_mean_size": 4.5}, "PBEsol against r²SCAN+rVV10": {"on_each_member's_sign": {"agree": 3, "disagree": 0}, "on_each_pair's_order": {"agree": 3, "disagree": 0}, "mean_difference": 0.967, "mean_absolute_difference_as_percent_of_the_mean_size": 4.7, "mean_absolute_difference_in_changes_between_members_as_percent_of_their_mean_size": 4.5}, "LDA against r²SCAN+rVV10": {"on_each_member's_sign": {"agree": 3, "disagree": 0}, "on_each_pair's_order": {"agree": 3, "disagree": 0}, "mean_difference": -0.0333, "mean_absolute_difference_as_percent_of_the_mean_size": 0.8, "mean_absolute_difference_in_changes_between_members_as_percent_of_their_mean_size": 18.2}}}]}